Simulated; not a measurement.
{"material": "amorphous Al₀.₆Si₀.₄O₁.₀₃N₀.₄₄ on InP", "family": "amorphous insulators on silicon, germanium and other cubic channels", "design": {"channel": "InP", "host": "Al", "guest": "Si", "share": 0.4, "nitrogen": 0.3}, "what": "one periodic stack of amorphous Al₀.₆Si₀.₄O₁.₀₃N₀.₄₄ and InP(001), with two interfaces", "formula": "Al42In48N34O80P40Si28", "method": "A stack is periodic, with two abrupt interfaces on InP(001), and has no native oxide, interlayer, hydrogen or fixed charge. Both of the channel's faces end in In. The insulator has just enough extra anions to take the electrons of the faces' cut bonds. The insulator was melted and quenched between the faces by the learned potential PET-MAD, with every mass set to 25 u, under restraints that keep the channel whole, its back bonds free of anions, the anions apart and the film unpolarised. Then r²SCAN relaxed it for up to about eight steps at one k-point, with the channel's inner planes held, and lined up the two sides by the potentials at their atoms. The insulator's edges are medians over 6 cells of the glass alone, which PET-MAD quenched and r²SCAN relaxed. They are from PBE0 with 1/ε∞ of exact exchange, in one snapshot of PET-MAD's zero-point and 300 K vibrations. The channel's edges are HSE06's at r²SCAN's lattice, with the valence edge raised as spin–orbit coupling raises r²SCAN's. The code is our DFT code, but for the channel's lattice and spin–orbit shift and the glass's ε∞, which are VASP's.", "check_against_measurements": {"summary": "This method failed its check, against internal photoemission from one group on 12 channels and photoemission from seven groups on silicon. Between channels, a change in the insulator's conduction edge over the channel's valence edge was 0.68 eV off (root mean square), where 0.5 was allowed and predicting no change gives 0.70. A change of insulator was 0.69 eV off for electrons, against 0.64, and 0.87 for holes, against 0.92. Without silica, both were about twice as far off as predicting no change. Against internal photoemission, the conduction edges of insulators other than silica lay 0.5 eV too low on silicon, on average, and 0.5 eV too high on germanium. Barriers for holes were 0.7 eV too high on average, and Al₂O₃'s and HfO₂'s on silicon 0.9 to 2.3 eV too high. Nine of the alloy channels weren't compared, SiGe among them. The channel's gap, which the barrier for electrons subtracts, is unchecked, as are the density, the permittivity and the bonds.", "properties": {}}, "caveats": ["The potential feels no long-range field, and it sets where the ions near the interface end up, and so the interface's dipole. Melting eight pairs again in r²SCAN moved their mean barriers by up to 0.7 eV, and the standard errors leave that out.", "A stack has a gap if r²SCAN gives it over 0.3 eV at its one k-point. The others are averaged in, and the mean is unsound if they are the majority.", "By our own rule, a cell is partly crystallised if its cations' strongest Bragg peak is over half a perfect crystal's. Glassy ones have 0.15 to 0.4 of it, and some lie between.", "The hybrid's gaps of these glasses can miss those of real films by about 2 eV either way. Silica's is 9.9 eV against a measured 8.9 (Afanas'ev and Stesmans, 2000)."], "against_photoemission": "This very pair wasn't compared. In the check's Al₂O₃ on InP, the insulator's conduction edge over the channel's valence edge is within 0.1 eV of one group's measured value, and the barrier for holes is 1.08 eV above what follows from that group's gap of the insulator. Nitrogen moves the valence edge, and this design may miss by another amount.", "this_stack": {"electron_barrier_ev": 3.044, "hole_barrier_ev": 1.932, "r2scan_gap_at_one_k_point_ev": 0.996}, "mean_of_all_stacks": {"electron_barrier_ev": 3.11, "hole_barrier_ev": 1.859, "percent_with_a_gap": 80.0}, "partly_crystallised": false, "strongest_bragg_peak_of_the_cations": 0.16, "mean_atom_of_the_channel_faces": {"bonds_to_insulator_anions": 2.562, "bonds_to_insulator_cations": 0.375, "bonds_along_the_face": 0.0, "share_with_under_four_bonds": 0.0}, "largest_force_left_ev_angstrom": 0.052, "quench_ps": 13.8, "structure_from_learned_potential": {"lattice_angstrom": [[11.81, 0.0, 0.0], [0.0, 11.81, 0.0], [0.0, 0.0, 32.266]], "sites_fractional": [["In", 0.9982, 0.989, 0.4657], ["In", 0.2249, 0.3061, 0.4586], ["In", 0.0282, 0.5207, 0.4514], ["In", 0.2628, 0.7523, 0.4624], ["In", 0.4513, 0.9914, 0.4643], ["In", 0.7247, 0.2024, 0.4565], ["In", 0.5159, 0.5144, 0.4629], ["In", 0.754, 0.7697, 0.4457], ["P", 0.1198, 0.3876, 0.4003], ["P", 0.3564, 0.1394, 0.4183], ["P", 0.1335, 0.8799, 0.4168], ["P", 0.3826, 0.6263, 0.4136], ["P", 0.627, 0.3688, 0.418], ["P", 0.8778, 0.1086, 0.4128], ["P", 0.6069, 0.8909, 0.4115], ["P", 0.8857, 0.6353, 0.4065], ["In", 0.9908, 0.2419, 0.365], ["In", 0.2517, 0.0046, 0.368], ["In", 0.0122, 0.7612, 0.3654], ["In", 0.262, 0.5115, 0.3634], ["In", 0.4969, 0.2492, 0.3694], ["In", 0.7467, 0.9971, 0.3648], ["In", 0.5005, 0.7521, 0.3657], ["In", 0.7532, 0.4997, 0.368], ["P", 0.125, 0.125, 0.3203], ["P", 0.375, 0.375, 0.3203], ["P", 0.125, 0.625, 0.3203], ["P", 0.375, 0.875, 0.3203], ["P", 0.625, 0.125, 0.3203], ["P", 0.875, 0.375, 0.3203], ["P", 0.625, 0.625, 0.3203], ["P", 0.875, 0.875, 0.3203], ["In", 0.0, 0.0, 0.2745], ["In", 0.25, 0.25, 0.2745], ["In", 0.0, 0.5, 0.2745], ["In", 0.25, 0.75, 0.2745], ["In", 0.5, 0.0, 0.2745], ["In", 0.75, 0.25, 0.2745], ["In", 0.5, 0.5, 0.2745], ["In", 0.75, 0.75, 0.2745], ["P", 0.125, 0.375, 0.2288], ["P", 0.375, 0.125, 0.2288], ["P", 0.125, 0.875, 0.2288], ["P", 0.375, 0.625, 0.2288], ["P", 0.625, 0.375, 0.2288], ["P", 0.875, 0.125, 0.2288], ["P", 0.625, 0.875, 0.2288], ["P", 0.875, 0.625, 0.2288], ["In", 0.0, 0.25, 0.183], ["In", 0.25, 0.0, 0.183], ["In", 0.0, 0.75, 0.183], ["In", 0.25, 0.5, 0.183], ["In", 0.5, 0.25, 0.183], ["In", 0.75, 0.0, 0.183], ["In", 0.5, 0.75, 0.183], ["In", 0.75, 0.5, 0.183], ["P", 0.125, 0.125, 0.1373], ["P", 0.375, 0.375, 0.1373], ["P", 0.125, 0.625, 0.1373], ["P", 0.375, 0.875, 0.1373], ["P", 0.625, 0.125, 0.1373], ["P", 0.875, 0.375, 0.1373], ["P", 0.625, 0.625, 0.1373], ["P", 0.875, 0.875, 0.1373], ["In", 0.9949, 0.0053, 0.0895], ["In", 0.2474, 0.2445, 0.0893], ["In", 0.999, 0.5025, 0.0898], ["In", 0.2469, 0.7539, 0.0906], ["In", 0.4993, 0.9965, 0.0947], ["In", 0.7564, 0.2492, 0.0919], ["In", 0.5033, 0.5001, 0.0938], ["In", 0.758, 0.7452, 0.0917], ["P", 0.1183, 0.3764, 0.0439], ["P", 0.3602, 0.0925, 0.0488], ["P", 0.1091, 0.867, 0.0426], ["P", 0.3834, 0.6282, 0.0481], ["P", 0.6408, 0.3887, 0.0481], ["P", 0.8684, 0.1291, 0.0416], ["P", 0.6322, 0.8792, 0.0517], ["P", 0.8759, 0.6282, 0.0378], ["In", 0.9772, 0.2708, 0.9958], ["In", 0.2161, 0.9869, 0.9909], ["In", 0.98, 0.7638, 0.9875], ["In", 0.2887, 0.4705, 0.0091], ["In", 0.5035, 0.2394, 0.0272], ["In", 0.7227, 0.0052, 0.9961], ["In", 0.53, 0.7412, 0.0069], ["In", 0.7481, 0.5053, 0.9911], ["O", 0.7694, 0.1183, 0.854], ["Si", 0.0907, 0.6932, 0.7835], ["O", 0.2967, 0.5687, 0.9497], ["O", 0.2857, 0.9069, 0.6011], ["O", 0.9391, 0.9888, 0.7084], ["N", 0.8634, 0.5182, 0.6314], ["Si", 0.8371, 0.5005, 0.6827], ["O", 0.001, 0.1958, 0.6534], ["O", 0.5964, 0.1386, 0.9834], ["N", 0.8733, 0.7718, 0.5962], ["Al", 0.8504, 0.6904, 0.8147], ["N", 0.3306, 0.6191, 0.7992], ["Si", 0.4193, 0.7293, 0.7871], ["Al", 0.9577, 0.4557, 0.5948], ["Al", 0.0122, 0.037, 0.6605], ["Si", 0.7926, 0.5775, 0.5067], ["O", 0.949, 0.7467, 0.8569], ["O", 0.72, 0.5767, 0.695], ["Al", 0.1163, 0.149, 0.9216], ["Al", 0.8515, 0.6887, 0.7321], ["O", 0.2171, 0.1554, 0.9652], ["N", 0.9341, 0.5758, 0.7116], ["Al", 0.3354, 0.8447, 0.8651], ["Al", 0.9995, 0.6142, 0.8771], ["O", 0.8555, 0.8862, 0.4815], ["Al", 0.4001, 0.9222, 0.5557], ["Si", 0.2415, 0.7705, 0.6156], ["O", 0.9999, 0.493, 0.9072], ["Al", 0.6514, 0.9592, 0.5304], ["Al", 0.6367, 0.5724, 0.7825], ["Si", 0.9146, 0.9976, 0.937], ["Si", 0.245, 0.0365, 0.6256], ["O", 0.0418, 0.434, 0.7719], ["Si", 0.3146, 0.4612, 0.9143], ["Al", 0.1833, 0.156, 0.7048], ["Al", 0.7689, 0.2015, 0.8995], ["N", 0.5571, 0.7055, 0.8027], ["O", 0.8646, 0.4712, 0.4867], ["O", 0.5206, 0.1236, 0.6905], ["N", 0.8402, 0.3653, 0.7037], ["O", 0.8372, 0.2368, 0.5038], ["O", 0.8772, 0.0464, 0.7952], ["Al", 0.9748, 0.2906, 0.6969], ["Al", 0.9289, 0.3552, 0.5113], ["O", 0.0388, 0.7381, 0.9252], ["O", 0.504, 0.0273, 0.758], ["N", 0.1218, 0.036, 0.7955], ["O", 0.25, 0.3503, 0.9329], ["Al", 0.7796, 0.3404, 0.7561], ["Al", 0.678, 0.7094, 0.6754], ["Si", 0.6171, 0.8037, 0.8367], ["O", 0.4393, 0.7914, 0.9551], ["N", 0.3834, 0.7098, 0.7352], ["Al", 0.7988, 0.631, 0.6], ["Al", 0.562, 0.3822, 0.8853], ["Si", 0.799, 0.9429, 0.6989], ["O", 0.6304, 0.2541, 0.9134], ["O", 0.1308, 0.6432, 0.4831], ["Si", 0.5034, 0.7529, 0.5203], ["O", 0.7613, 0.6489, 0.7738], ["Si", 0.4711, 0.9892, 0.8064], ["O", 0.2618, 0.244, 0.5188], ["O", 0.8256, 0.1058, 0.9391], ["N", 0.5985, 0.9457, 0.8241], ["N", 0.2815, 0.4436, 0.5561], ["Al", 0.2016, 0.915, 0.8086], ["N", 0.1622, 0.1147, 0.5899], ["O", 0.2201, 0.2676, 0.665], ["O", 0.1094, 0.7761, 0.6268], ["O", 0.2276, 0.8381, 0.9488], ["Al", 0.8284, 0.9225, 0.6063], ["Al", 0.8119, 0.2274, 0.5595], ["O", 0.6408, 0.6365, 0.9639], ["O", 0.6438, 0.8553, 0.9579], ["Al", 0.3436, 0.2007, 0.7843], ["N", 0.0481, 0.5455, 0.5612], ["O", 0.2451, 0.5025, 0.6342], ["N", 0.0728, 0.058, 0.519], ["Si", 0.1482, 0.1439, 0.8295], ["O", 0.7517, 0.5684, 0.5534], ["Si", 0.5761, 0.3436, 0.789], ["N", 0.0512, 0.1946, 0.7348], ["O", 0.8891, 0.2793, 0.7843], ["Al", 0.5241, 0.8975, 0.9207], ["O", 0.3388, 0.0372, 0.5297], ["Al", 0.8814, 0.8234, 0.5313], ["O", 0.1875, 0.8772, 0.8628], ["Al", 0.752, 0.9888, 0.8224], ["O", 0.7821, 0.9405, 0.5547], ["N", 0.0584, 0.003, 0.9355], ["Al", 0.234, 0.4203, 0.6776], ["Si", 0.315, 0.5435, 0.5945], ["N", 0.3112, 0.4754, 0.7219], ["Al", 0.4419, 0.4017, 0.7249], ["N", 0.3756, 0.8667, 0.809], ["O", 0.3129, 0.7361, 0.6557], ["O", 0.4478, 0.4412, 0.9102], ["O", 0.6749, 0.4785, 0.8831], ["Si", 0.2891, 0.5957, 0.748], ["Al", 0.049, 0.2921, 0.7823], ["O", 0.2065, 0.2483, 0.8001], ["O", 0.7232, 0.0209, 0.7286], ["O", 0.3644, 0.1055, 0.6307], ["O", 0.5913, 0.0323, 0.915], ["Si", 0.0483, 0.5105, 0.7303], ["Al", 0.3176, 0.7181, 0.939], ["N", 0.2047, 0.1277, 0.8764], ["N", 0.0832, 0.3804, 0.5018], ["N", 0.7658, 0.8189, 0.8349], ["Al", 0.1204, 0.2398, 0.6226], ["O", 0.5332, 0.0022, 0.5625], ["O", 0.0261, 0.2124, 0.833], ["Si", 0.4043, 0.7754, 0.6903], ["O", 0.4613, 0.2695, 0.5519], ["Si", 0.6645, 0.7386, 0.9294], ["Si", 0.9373, 0.3731, 0.9159], ["Al", 0.5234, 0.6847, 0.6118], ["Al", 0.5525, 0.1524, 0.5481], ["N", 0.0139, 0.2603, 0.9324], ["O", 0.8644, 0.5603, 0.8463], ["N", 0.3789, 0.3241, 0.9957], ["Al", 0.254, 0.6074, 0.8457], ["O", 0.1067, 0.6337, 0.8324], ["N", 0.8452, 0.3299, 0.8751], ["N", 0.1671, 0.0325, 0.6694], ["O", 0.6707, 0.6849, 0.6204], ["N", 0.7115, 0.4348, 0.8018], ["Al", 0.6181, 0.1208, 0.7344], ["O", 0.086, 0.3562, 0.5921], ["Al", 0.9965, 0.0552, 0.7594], ["N", 0.9878, 0.9622, 0.6079], ["N", 0.0406, 0.8144, 0.5437], ["Si", 0.8457, 0.8122, 0.879], ["O", 0.4798, 0.7836, 0.5718], ["O", 0.8908, 0.6795, 0.5089], ["Al", 0.214, 0.1095, 0.5336], ["O", 0.4893, 0.6213, 0.5128], ["O", 0.9225, 0.1459, 0.5769], ["O", 0.8569, 0.3921, 0.9604], ["O", 0.3115, 0.1333, 0.7325], ["N", 0.3962, 0.8394, 0.5006], ["O", 0.5249, 0.7366, 0.6674], ["Si", 0.5523, 0.1497, 0.9348], ["N", 0.1442, 0.6128, 0.7448], ["O", 0.3957, 0.95, 0.8952], ["O", 0.2457, 0.4872, 0.8735], ["O", 0.3884, 0.387, 0.4838], ["Al", 0.435, 0.2088, 0.6591], ["O", 0.4417, 0.2991, 0.7663], ["O", 0.6231, 0.8212, 0.5114], ["Al", 0.4158, 0.0357, 0.7146], ["Si", 0.3225, 0.2506, 0.9564], ["O", 0.2671, 0.6747, 0.581], ["O", 0.6096, 0.0846, 0.4971], ["N", 0.5831, 0.778, 0.8879], ["Si", 0.0263, 0.0628, 0.569], ["O", 0.3971, 0.9095, 0.6922], ["O", 0.7813, 0.9833, 0.651], ["O", 0.8784, 0.3621, 0.5633], ["O", 0.6777, 0.1884, 0.571], ["O", 0.7981, 0.7306, 0.916], ["O", 0.9552, 0.7201, 0.7764], ["O", 0.3176, 0.7061, 0.8834], ["O", 0.4466, 0.3436, 0.6748], ["N", 0.7806, 0.8014, 0.7024], ["O", 0.8779, 0.9378, 0.8927], ["Al", 0.3559, 0.0975, 0.8798], ["Al", 0.0469, 0.6676, 0.5276], ["Si", 0.1335, 0.4345, 0.5491], ["O", 0.156, 0.8082, 0.7789], ["N", 0.4152, 0.178, 0.9254], ["Si", 0.7754, 0.4476, 0.8502], ["Si", 0.0121, 0.8185, 0.5946], ["O", 0.4475, 0.5628, 0.6038], ["O", 0.8754, 0.9135, 0.975], ["O", 0.6947, 0.6129, 0.4739], ["O", 0.5315, 0.3317, 0.8364], ["Al", 0.1174, 0.8667, 0.9123], ["N", 0.3942, 0.0994, 0.8241], ["Al", 0.8788, 0.1865, 0.8252], ["N", 0.6548, 0.2473, 0.7616], ["O", 0.5472, 0.4691, 0.7572], ["O", 0.0835, 0.4149, 0.6934], ["Si", 0.3601, 0.3403, 0.5305]]}, "structure_after_r2scan": {"lattice_angstrom": [[11.81, 0.0, 0.0], [0.0, 11.81, 0.0], [0.0, 0.0, 32.266]], "sites_fractional": [["In", 0.001, 0.9839, 0.466], ["In", 0.2244, 0.3006, 0.4579], ["In", 0.0289, 0.5154, 0.4501], ["In", 0.2657, 0.7476, 0.4631], ["In", 0.4515, 0.9879, 0.4653], ["In", 0.7269, 0.1971, 0.4564], ["In", 0.5164, 0.5088, 0.4617], ["In", 0.7528, 0.7659, 0.4462], ["P", 0.1211, 0.3839, 0.399], ["P", 0.3562, 0.1358, 0.4187], ["P", 0.1362, 0.8754, 0.4169], ["P", 0.3839, 0.6235, 0.4132], ["P", 0.6292, 0.3641, 0.4176], ["P", 0.88, 0.1049, 0.4126], ["P", 0.6071, 0.8895, 0.4119], ["P", 0.8861, 0.634, 0.4062], ["In", 0.9895, 0.2403, 0.3649], ["In", 0.2514, 0.0032, 0.3681], ["In", 0.0122, 0.7605, 0.3655], ["In", 0.2618, 0.5111, 0.3634], ["In", 0.4958, 0.2473, 0.3697], ["In", 0.746, 0.9956, 0.3651], ["In", 0.5005, 0.7515, 0.3658], ["In", 0.7531, 0.4983, 0.3684], ["P", 0.125, 0.125, 0.3203], ["P", 0.375, 0.375, 0.3203], ["P", 0.125, 0.625, 0.3203], ["P", 0.375, 0.875, 0.3203], ["P", 0.625, 0.125, 0.3203], ["P", 0.875, 0.375, 0.3203], ["P", 0.625, 0.625, 0.3203], ["P", 0.875, 0.875, 0.3203], ["In", 0.0, 0.0, 0.2745], ["In", 0.25, 0.25, 0.2745], ["In", 0.0, 0.5, 0.2745], ["In", 0.25, 0.75, 0.2745], ["In", 0.5, 0.0, 0.2745], ["In", 0.75, 0.25, 0.2745], ["In", 0.5, 0.5, 0.2745], ["In", 0.75, 0.75, 0.2745], ["P", 0.125, 0.375, 0.2288], ["P", 0.375, 0.125, 0.2288], ["P", 0.125, 0.875, 0.2288], ["P", 0.375, 0.625, 0.2288], ["P", 0.625, 0.375, 0.2288], ["P", 0.875, 0.125, 0.2288], ["P", 0.625, 0.875, 0.2288], ["P", 0.875, 0.625, 0.2288], ["In", 0.0, 0.25, 0.183], ["In", 0.25, 0.0, 0.183], ["In", 0.0, 0.75, 0.183], ["In", 0.25, 0.5, 0.183], ["In", 0.5, 0.25, 0.183], ["In", 0.75, 0.0, 0.183], ["In", 0.5, 0.75, 0.183], ["In", 0.75, 0.5, 0.183], ["P", 0.125, 0.125, 0.1373], ["P", 0.375, 0.375, 0.1373], ["P", 0.125, 0.625, 0.1373], ["P", 0.375, 0.875, 0.1373], ["P", 0.625, 0.125, 0.1373], ["P", 0.875, 0.375, 0.1373], ["P", 0.625, 0.625, 0.1373], ["P", 0.875, 0.875, 0.1373], ["In", 0.9923, 0.0082, 0.0894], ["In", 0.2464, 0.2447, 0.089], ["In", 0.9982, 0.5033, 0.0893], ["In", 0.2467, 0.7532, 0.0905], ["In", 0.4979, 0.9976, 0.0948], ["In", 0.756, 0.2493, 0.0919], ["In", 0.5023, 0.5008, 0.0935], ["In", 0.7551, 0.7472, 0.0913], ["P", 0.1161, 0.3748, 0.0432], ["P", 0.3574, 0.091, 0.0484], ["P", 0.1069, 0.8692, 0.0425], ["P", 0.3796, 0.6255, 0.0474], ["P", 0.6392, 0.3876, 0.0482], ["P", 0.8639, 0.1282, 0.0407], ["P", 0.6279, 0.8802, 0.051], ["P", 0.8716, 0.6284, 0.0375], ["In", 0.9745, 0.2689, 0.9948], ["In", 0.2086, 0.9837, 0.9884], ["In", 0.9632, 0.7787, 0.99], ["In", 0.2861, 0.4665, 0.0079], ["In", 0.5004, 0.2397, 0.0271], ["In", 0.7141, 0.0057, 0.9943], ["In", 0.5271, 0.7376, 0.0062], ["In", 0.746, 0.5016, 0.9908], ["O", 0.7714, 0.1112, 0.8524], ["Si", 0.0943, 0.6836, 0.7785], ["O", 0.2919, 0.5608, 0.9481], ["O", 0.2916, 0.8979, 0.6001], ["O", 0.946, 0.9751, 0.7073], ["N", 0.8679, 0.5097, 0.6303], ["Si", 0.8407, 0.4896, 0.6814], ["O", 0.0052, 0.184, 0.652], ["O", 0.598, 0.1456, 0.9832], ["N", 0.8799, 0.7629, 0.5937], ["Al", 0.8516, 0.6833, 0.8142], ["N", 0.3362, 0.6072, 0.7972], ["Si", 0.4262, 0.7173, 0.7867], ["Al", 0.9636, 0.4471, 0.5943], ["Al", 0.0183, 0.026, 0.6597], ["Si", 0.7967, 0.5701, 0.5053], ["O", 0.9574, 0.7134, 0.8578], ["O", 0.7248, 0.5679, 0.6938], ["Al", 0.116, 0.1513, 0.92], ["Al", 0.8528, 0.6769, 0.731], ["O", 0.2163, 0.1512, 0.9644], ["N", 0.9366, 0.564, 0.711], ["Al", 0.3365, 0.8355, 0.8643], ["Al", 0.0025, 0.57, 0.8603], ["O", 0.8598, 0.8787, 0.4807], ["Al", 0.4051, 0.9156, 0.5555], ["Si", 0.2476, 0.7614, 0.6147], ["O", 0.003, 0.4847, 0.9028], ["Al", 0.6566, 0.9523, 0.5296], ["Al", 0.6389, 0.5621, 0.781], ["Si", 0.9092, 0.9985, 0.9335], ["Si", 0.2517, 0.0283, 0.6253], ["O", 0.0489, 0.4214, 0.7699], ["Si", 0.3128, 0.4541, 0.9128], ["Al", 0.1892, 0.1446, 0.7048], ["Al", 0.7676, 0.1994, 0.8963], ["N", 0.5621, 0.6928, 0.8037], ["O", 0.8672, 0.4628, 0.4852], ["O", 0.5258, 0.1074, 0.6911], ["N", 0.8433, 0.3538, 0.7019], ["O", 0.8417, 0.2301, 0.5028], ["O", 0.8843, 0.0255, 0.7964], ["Al", 0.9773, 0.2779, 0.6956], ["Al", 0.9334, 0.3485, 0.5106], ["O", 0.9932, 0.7854, 0.9245], ["O", 0.5132, 0.0117, 0.7591], ["N", 0.127, 0.025, 0.7943], ["O", 0.2501, 0.3415, 0.9306], ["Al", 0.7804, 0.3273, 0.7538], ["Al", 0.682, 0.7002, 0.6742], ["Si", 0.625, 0.7876, 0.8392], ["O", 0.4279, 0.7884, 0.956], ["N", 0.3911, 0.6985, 0.7341], ["Al", 0.8038, 0.6224, 0.5989], ["Al", 0.5604, 0.3763, 0.8829], ["Si", 0.8055, 0.9321, 0.6976], ["O", 0.6271, 0.2461, 0.9102], ["O", 0.1332, 0.6356, 0.4813], ["Si", 0.5071, 0.7466, 0.5193], ["O", 0.7627, 0.6414, 0.7729], ["Si", 0.4821, 0.976, 0.8081], ["O", 0.2663, 0.2378, 0.5181], ["O", 0.8236, 0.1078, 0.9356], ["N", 0.6085, 0.9304, 0.827], ["N", 0.2869, 0.437, 0.5546], ["Al", 0.2077, 0.9045, 0.8065], ["N", 0.1688, 0.1058, 0.5893], ["O", 0.2238, 0.2569, 0.6648], ["O", 0.1152, 0.7663, 0.6251], ["O", 0.2109, 0.8232, 0.9467], ["Al", 0.8346, 0.9127, 0.605], ["Al", 0.8177, 0.2198, 0.5588], ["O", 0.631, 0.6224, 0.9644], ["O", 0.6382, 0.8378, 0.9596], ["Al", 0.3491, 0.189, 0.7847], ["N", 0.0526, 0.5363, 0.5598], ["O", 0.251, 0.4923, 0.6328], ["N", 0.0805, 0.0502, 0.5184], ["Si", 0.1505, 0.1331, 0.8284], ["O", 0.7561, 0.5613, 0.552], ["Si", 0.5777, 0.3341, 0.787], ["N", 0.054, 0.1813, 0.7335], ["O", 0.8904, 0.2653, 0.7821], ["Al", 0.5215, 0.8853, 0.9216], ["O", 0.3465, 0.0316, 0.5284], ["Al", 0.8862, 0.8144, 0.5305], ["O", 0.1882, 0.8704, 0.8613], ["Al", 0.7672, 0.9644, 0.8323], ["O", 0.7866, 0.9318, 0.5537], ["N", 0.0532, 0.0088, 0.9331], ["Al", 0.2363, 0.4098, 0.6762], ["Si", 0.321, 0.535, 0.5935], ["N", 0.3147, 0.4641, 0.72], ["Al", 0.4454, 0.3901, 0.7231], ["N", 0.3816, 0.8553, 0.8087], ["O", 0.318, 0.7269, 0.6548], ["O", 0.4462, 0.436, 0.9079], ["O", 0.674, 0.4723, 0.8791], ["Si", 0.2946, 0.5849, 0.7459], ["Al", 0.0504, 0.2792, 0.7807], ["O", 0.2103, 0.2368, 0.7993], ["O", 0.7328, 0.0132, 0.7267], ["O", 0.3716, 0.0968, 0.6291], ["O", 0.591, 0.0205, 0.9204], ["Si", 0.0523, 0.499, 0.7282], ["Al", 0.3108, 0.7107, 0.9378], ["N", 0.2063, 0.1209, 0.8757], ["N", 0.0875, 0.373, 0.5005], ["N", 0.7747, 0.7968, 0.8416], ["Al", 0.1254, 0.2304, 0.6223], ["O", 0.5385, 0.9952, 0.5615], ["O", 0.0265, 0.1994, 0.8313], ["Si", 0.4095, 0.7662, 0.6895], ["O", 0.4683, 0.2639, 0.5487], ["Si", 0.6616, 0.7238, 0.93], ["Si", 0.9351, 0.3693, 0.9147], ["Al", 0.5291, 0.6769, 0.6109], ["Al", 0.5576, 0.1458, 0.5474], ["N", 0.0138, 0.2604, 0.932], ["O", 0.8679, 0.5374, 0.8375], ["N", 0.3779, 0.3221, 0.9939], ["Al", 0.2589, 0.5969, 0.8433], ["O", 0.1133, 0.6126, 0.8248], ["N", 0.8442, 0.3255, 0.8744], ["N", 0.1731, 0.0227, 0.6686], ["O", 0.676, 0.6768, 0.6192], ["N", 0.7109, 0.4213, 0.7987], ["Al", 0.6243, 0.1062, 0.735], ["O", 0.0922, 0.3468, 0.5911], ["Al", 0.0009, 0.0401, 0.7587], ["N", 0.9942, 0.9531, 0.6066], ["N", 0.0468, 0.8061, 0.5417], ["Si", 0.873, 0.7864, 0.8882], ["O", 0.4864, 0.7766, 0.5708], ["O", 0.8956, 0.6711, 0.5072], ["Al", 0.2208, 0.1031, 0.5332], ["O", 0.4933, 0.6154, 0.5115], ["O", 0.9281, 0.1369, 0.5749], ["O", 0.859, 0.3956, 0.9595], ["O", 0.3163, 0.1193, 0.7332], ["N", 0.4003, 0.8332, 0.5002], ["O", 0.5296, 0.7291, 0.6659], ["Si", 0.5522, 0.1447, 0.9348], ["N", 0.1488, 0.6039, 0.74], ["O", 0.3957, 0.9405, 0.895], ["O", 0.2424, 0.4796, 0.8721], ["O", 0.3898, 0.3815, 0.4817], ["Al", 0.447, 0.1942, 0.6588], ["O", 0.4431, 0.2888, 0.7649], ["O", 0.6268, 0.8153, 0.5094], ["Al", 0.4219, 0.0226, 0.7166], ["Si", 0.3227, 0.2447, 0.9554], ["O", 0.273, 0.6661, 0.5799], ["O", 0.6136, 0.0782, 0.4962], ["N", 0.5795, 0.764, 0.8894], ["Si", 0.033, 0.0548, 0.5683], ["O", 0.4007, 0.9001, 0.6919], ["O", 0.7883, 0.9731, 0.6497], ["O", 0.8837, 0.3544, 0.5625], ["O", 0.6831, 0.1814, 0.5697], ["O", 0.7962, 0.7102, 0.9206], ["O", 0.9581, 0.7117, 0.775], ["O", 0.3153, 0.697, 0.8821], ["O", 0.4557, 0.3294, 0.6736], ["N", 0.785, 0.7911, 0.701], ["O", 0.8677, 0.9294, 0.8902], ["Al", 0.3572, 0.0885, 0.8792], ["Al", 0.0515, 0.6587, 0.5264], ["Si", 0.1386, 0.4256, 0.5482], ["O", 0.1625, 0.797, 0.777], ["N", 0.4147, 0.169, 0.9254], ["Si", 0.7734, 0.4337, 0.8468], ["Si", 0.0188, 0.81, 0.5927], ["O", 0.4537, 0.5548, 0.6024], ["O", 0.8651, 0.9237, 0.9737], ["O", 0.6986, 0.6052, 0.4725], ["O", 0.5313, 0.324, 0.8344], ["Al", 0.1115, 0.8748, 0.9098], ["N", 0.4022, 0.0875, 0.8243], ["Al", 0.8803, 0.1661, 0.821], ["N", 0.6555, 0.2369, 0.7597], ["O", 0.5483, 0.4602, 0.7553], ["O", 0.0848, 0.4035, 0.691], ["Si", 0.3647, 0.3341, 0.5287]]}, "definitions": "The barrier for holes is the channel's valence edge less the insulator's, and that for electrons is the insulator's conduction edge less the channel's. By our own rule, the glass's valence edge passes over one filled level for every 20 anions, which in oxides usually puts it 0.2 to 0.7 eV under the highest, and with nitrogen can put it further. Its conduction edge passes over up to as many empty levels that are spread over fewer than ten atoms.", "run_times": ["r²SCAN and HSE06 on the channel's crystal in our DFT code (8 atoms): 28 s on 16 vCPUs (AMD EPYC).", "melt, quench and vibrations of the glass with PET-MAD, 6 runs (124 atoms): 3,126 to 3,215 s each on 4 vCPUs (AMD EPYC).", "r²SCAN relaxation of the glass in our DFT code, 6 runs (124 atoms): 217 to 723 s each on 16 vCPUs (AMD EPYC).", "levels of the glass in our DFT code, once with HSE06 and twice with dielectric-dependent PBE0, 6 runs (124 atoms): 172 to 326 s each on 16 vCPUs (AMD EPYC, Intel Xeon).", "melt and quench of the insulator on the channel with PET-MAD, 10 runs (272 atoms): 812 to 1,761 s each on 16 vCPUs (AMD EPYC, Intel Xeon).", "r²SCAN relaxation of the stack in our DFT code, 10 runs (272 atoms): 129 to 688 s each on 16 vCPUs (AMD EPYC, Intel Xeon)."]}